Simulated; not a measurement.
{"material": "amorphous Al₇₀Mg₃₀ oxynitride with 45% N", "family": "silicate glasses and oxynitrides", "design": {"base": "Al", "second": "Mg", "second_percent": 30, "third": null, "third_percent": 0, "fourth": null, "fourth_percent": 0, "nitrogen": 45}, "nominal_atomic_percent": {"Al": 33.3, "Mg": 14.27, "N": 23.59, "O": 28.83}, "method": "One cell of this glass, which learned potentials quenched from the melt and DFT then relaxed. One cell's values scatter about the glass's. Springs kept the hot anions from pairing. So fast a quench leaves more disorder than a real glass has, and the composition may really crystallise or unmix. VASP then calculated the cells in r²SCAN+rVV10 at one k-point, without spin. A cell counts as relaxed if no force is over 0.15 eV/Å. A learned potential proposes how the ions follow a strain or a field, and directions in which it slides are pinned. That can leave one cell's modulus a fifth too high. The moduli are Voigt's averages, an upper bound. Neighbours are counted within 1.32 times the cation's usual distance to its three nearest anions, and their means are over the cations. The mean bond length averages each kind of bond's median. The formation energy is from the elements' crystals and molecules, whose runs had their own cutoff and k-meshes, with no correction. The electrons' responses are plain r²SCAN's. The spectrum is of independent electrons on a finer mesh, with the empty bands raised by HSE06's shift. Tauc's line is fitted where α is 30,000 to 200,000 per cm, and no gap is given where it ends well below the cells' lowest transitions. The index is at 633 nm, from ε∞ in a finite field, with that spectrum's dispersion.", "check_against_measurements": {"summary": "Against measurements on dense films and bulk glasses of oxides and oxynitrides, this method's mean error, and its root-mean-square error in a change, were: density 1% low and 5% (45 cases); Young's modulus 18% low and 21% (29 cases); index 1% high and 3% (34 cases); dielectric constant κ 3% low and 37% (76 cases); Tauc gap 13% low and 23% (31 cases, and 1 with no value). Over amorphous materials of all sorts, they were 1% high and 2% for 50 bond lengths, and 1% high and 13% for 53 coordination numbers. No formation energy or thermal conductivity was compared.", "properties": {"density": {"bar": "met", "least_change_taken_as_resolved": "12%"}, "Young's modulus": {"bar": "missed, with an error in a change of 21% (23% among films), against a bar of 11% and 64% for predicting no change", "least_change_taken_as_resolved": "26%"}, "refractive index": {"bar": "missed, with an error in a change of 4.1% among films, against a bar of 3.5% and 19% for predicting no change", "least_change_taken_as_resolved": "7%"}, "dielectric constant κ": {"bar": "missed, with an error in a change of 37% (45% among films), against a bar of 15% and 90% for predicting no change", "least_change_taken_as_resolved": "57%"}, "Tauc gap": {"bar": "missed, with an error in a change of 23%, against a bar of 9% and 39% for predicting no change", "least_change_taken_as_resolved": "26%"}, "mean bond length": {"bar": "missed, with an error in a change of 2.7% among films, against a bar of 2% and 22% for predicting no change", "least_change_taken_as_resolved": "4%"}, "mean coordination number": {"bar": "missed, with an error in a change of 13% (15% among films), against a bar of 10% and 69% for predicting no change", "least_change_taken_as_resolved": "17%"}}}, "atoms_in_the_cell": {"Al": 34, "Mg": 15, "N": 24, "O": 30}, "density_g_per_cm3": 2.965, "youngs_modulus_gpa": 158.336, "mean_coordination": 4.204, "mean_bond_length_angstrom": 1.913, "formation_energy_ev_per_atom": -2.226, "bulk_modulus_gpa": 113.082, "shear_modulus_gpa": 62.503, "failures": [], "structure_from_the_learned_potential": {"cubic_cell_side_angstrom": 10.57, "positions_angstrom": {"Al": [[0.631, 10.275, 7.29], [0.813, 8.539, 2.947], [7.584, 6.928, 2.167], [0.001, 0.676, 2.48], [10.04, 6.238, 10.552], [7.704, 7.184, 5.144], [1.373, 4.077, 9.534], [6.277, 0.178, 0.9], [8.213, 1.741, 2.571], [8.449, 4.349, 3.343], [9.498, 1.913, 7.709], [5.684, 5.758, 7.141], [2.728, 6.028, 8.454], [4.451, 2.786, 9.817], [3.279, 9.806, 3.94], [5.811, 5.499, 4.465], [3.119, 6.754, 3.831], [7.305, 2.985, 5.808], [7.486, 9.906, 3.654], [5.803, 2.958, 1.66], [5.488, 1.315, 4.111], [0.972, 9.408, 10.509], [8.677, 10.113, 9.302], [4.507, 3.589, 6.689], [2.308, 4.843, 6.308], [8.06, 7.109, 8.001], [5.353, 8.518, 5.657], [3.827, 9.15, 0.762], [9.779, 1.555, 4.758], [4.756, 5.853, 1.433], [3.562, 3.653, 3.637], [9.53, 3.014, 10.562], [7.13, 2.596, 8.492], [2.121, 6.683, 0.809]], "Mg": [[3.382, 9.429, 8.346], [0.648, 3.441, 2.203], [7.066, 10.262, 6.924], [0.427, 7.748, 8.319], [9.766, 9.342, 5.127], [9.684, 5.003, 7.419], [1.804, 1.129, 9.155], [3.302, 1.316, 1.454], [8.999, 9.067, 1.495], [4.342, 0.76, 6.733], [2.121, 1.479, 5.324], [6.331, 7.867, 9.913], [0.331, 6.19, 3.908], [6.802, 4.999, 10.198], [2.098, 8.139, 5.936]], "N": [[3.811, 8.236, 4.685], [4.329, 5.454, 3.238], [0.351, 9.69, 1.611], [7.514, 5.897, 3.683], [10.101, 0.86, 6.37], [8.405, 3.303, 7.238], [5.183, 1.657, 0.524], [2.67, 10.008, 10.21], [0.054, 4.522, 0.239], [9.744, 2.017, 1.517], [3.029, 3.392, 5.442], [6.587, 6.254, 8.652], [5.97, 6.84, 5.741], [10.498, 9.906, 9.054], [3.953, 0.681, 4.742], [2.341, 0.366, 7.301], [1.193, 4.963, 7.818], [3.917, 5.225, 7.373], [5.264, 2.571, 8.148], [7.341, 9.063, 5.267], [5.99, 4.221, 5.796], [9.117, 0.245, 3.606], [1.748, 6.972, 2.566], [6.617, 0.713, 2.717]], "O": [[3.567, 10.053, 2.228], [7.827, 3.318, 9.968], [10.144, 4.593, 3.327], [0.319, 8.669, 6.594], [6.506, 1.369, 5.662], [2.471, 7.707, 7.98], [7.469, 3.437, 2.113], [2.66, 2.775, 9.79], [7.759, 8.802, 8.49], [2.563, 5.463, 10.139], [7.96, 10.303, 0.318], [5.09, 4.267, 0.52], [8.941, 7.061, 1.045], [10.534, 2.377, 9.11], [0.849, 7.502, 10.406], [6.366, 6.453, 0.981], [8.753, 6.58, 6.441], [8.455, 2.809, 4.375], [5.126, 2.874, 3.3], [0.712, 1.744, 3.819], [1.504, 9.554, 4.237], [7.381, 8.61, 2.486], [5.129, 9.554, 7.152], [9.496, 6.51, 8.878], [7.999, 0.942, 8.37], [9.937, 7.882, 3.819], [5.466, 9.341, 0.191], [2.589, 3.024, 2.301], [1.922, 6.184, 5.167], [3.815, 7.307, 0.824]]}}, "structure_relaxed_by_dft": {"cubic_cell_side_angstrom": 10.552, "positions_angstrom": {"Al": [[0.631, 10.254, 7.282], [0.806, 8.524, 2.946], [7.554, 6.915, 2.155], [0.007, 0.68, 2.479], [10.016, 6.232, 10.529], [7.703, 7.173, 5.117], [1.356, 4.056, 9.517], [6.263, 0.167, 0.902], [8.202, 1.731, 2.57], [8.436, 4.34, 3.324], [9.484, 1.914, 7.701], [5.674, 5.75, 7.119], [2.725, 6.01, 8.448], [4.441, 2.782, 9.801], [3.275, 9.795, 3.936], [5.796, 5.486, 4.449], [3.112, 6.752, 3.821], [7.294, 2.983, 5.795], [7.47, 9.89, 3.654], [5.795, 2.943, 1.647], [5.483, 1.325, 4.106], [0.97, 9.389, 10.491], [8.667, 10.096, 9.291], [4.499, 3.584, 6.679], [2.303, 4.842, 6.301], [8.046, 7.095, 7.973], [5.357, 8.511, 5.651], [3.819, 9.133, 0.758], [9.76, 1.549, 4.751], [4.733, 5.832, 1.413], [3.552, 3.646, 3.629], [9.51, 3.014, 0.001], [7.114, 2.584, 8.483], [2.108, 6.665, 0.812]], "Mg": [[3.392, 9.409, 8.338], [0.649, 3.432, 2.211], [7.061, 10.246, 6.92], [0.431, 7.732, 8.305], [9.749, 9.336, 5.121], [9.666, 4.992, 7.419], [1.806, 1.121, 9.139], [3.296, 1.311, 1.441], [8.98, 9.053, 1.508], [4.345, 0.765, 6.726], [2.119, 1.483, 5.323], [6.35, 7.855, 9.902], [0.321, 6.187, 3.927], [6.787, 4.99, 10.172], [2.112, 8.142, 5.935]], "N": [[3.818, 8.228, 4.676], [4.314, 5.446, 3.224], [0.352, 9.675, 1.609], [7.499, 5.882, 3.668], [10.075, 0.853, 6.363], [8.388, 3.298, 7.23], [5.177, 1.642, 0.51], [2.664, 10.001, 10.194], [0.04, 4.522, 0.236], [9.735, 2.016, 1.517], [3.025, 3.392, 5.432], [6.573, 6.243, 8.629], [5.97, 6.83, 5.718], [10.485, 9.888, 9.039], [3.946, 0.691, 4.734], [2.342, 0.36, 7.281], [1.193, 4.951, 7.81], [3.91, 5.222, 7.354], [5.251, 2.558, 8.129], [7.339, 9.05, 5.268], [5.975, 4.214, 5.782], [9.102, 0.243, 3.595], [1.734, 6.961, 2.567], [6.6, 0.71, 2.715]], "O": [[3.571, 10.034, 2.225], [7.81, 3.312, 9.958], [10.13, 4.59, 3.332], [0.322, 8.65, 6.582], [6.506, 1.365, 5.65], [2.475, 7.693, 7.981], [7.458, 3.426, 2.103], [2.652, 2.766, 9.773], [7.759, 8.787, 8.473], [2.551, 5.444, 10.132], [7.945, 10.278, 0.323], [5.077, 4.25, 0.505], [8.908, 7.055, 1.03], [10.523, 2.384, 9.099], [0.841, 7.489, 10.391], [6.34, 6.439, 0.97], [8.746, 6.559, 6.418], [8.444, 2.803, 4.362], [5.115, 2.871, 3.282], [0.711, 1.746, 3.825], [1.502, 9.526, 4.237], [7.351, 8.594, 2.487], [5.129, 9.542, 7.15], [9.474, 6.501, 8.859], [7.991, 0.941, 8.361], [9.903, 7.877, 3.808], [5.456, 9.318, 0.183], [2.584, 3.013, 2.288], [1.921, 6.184, 5.163], [3.799, 7.296, 0.822]]}}, "run_times": ["melt and quench on the learned potential PET-MAD-S 1.6 (with VASP's single points, to correct its pressure), 6 runs (99 to 105 atoms): 6,025 to 10,887 s each on 4 vCPUs (AMD EPYC).", "r²SCAN+rVV10 relaxation in VASP, 6 runs (99 to 105 atoms): 166 to 466 s each on 16 vCPUs (AMD EPYC, Intel Xeon).", "r²SCAN response to a field in VASP, 4 runs (99 to 103 atoms): 452 to 981 s each on 16 vCPUs (AMD EPYC).", "r²SCAN+rVV10 force constants in VASP, 4 runs (99 to 103 atoms): 389 to 682 s each on 16 vCPUs (AMD EPYC, Intel Xeon).", "r²SCAN+rVV10 elastic constants in VASP, 6 runs (99 to 105 atoms): 558 to 1,000 s each on 16 vCPUs (AMD EPYC).", "HSE06 levels in VASP, 4 runs (99 to 103 atoms): 82 to 140 s each on 16 vCPUs (AMD EPYC, Intel Xeon).", "r²SCAN optical spectrum in VASP, 4 runs (99 to 103 atoms): 275 to 404 s each on 16 vCPUs (AMD EPYC, Intel Xeon)."]}